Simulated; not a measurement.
{"formula": "Cs2SrHgF6", "space_group": "Fm-3m", "property": "relaxed structure and formation energy", "method": {"name": "r²SCAN", "program": "dft", "known_error": "On oxides and halides in our tests, it missed measured formation enthalpies by 0.07 eV per atom and volumes by 1% on average. Its competing phases and elements may have used any of our builds. Put on one zero, their energies agreed within 0.13 meV per atom in nine of ten, but about one magnetic run in fifty ended in another state."}, "notes": ["A learned potential took the relaxation's first steps, and DFT finished it. No distortion of lower symmetry was looked for, except any that an order of spins or orbitals brings, so the crystal may be unstable against one.", "The values with spin–orbit coupling rest on a further run, with no atom moved. All the others leave it out.", "The hull is built from a list of measured and predicted phases of these elements, in the same method. Most of those were relaxed by a learned potential and then loosely by DFT, which in a few left the potential's cell as it was.", "The formation energy is relative to bcc Cs, fcc Sr (ferromagnetic in r²SCAN, unlike the real metal; the moments lower that metal by about 8 meV per Sr atom), solid Hg and F₂ molecules.", "Our list of phases has no other structure of this formula, so none was compared.", "The gap of a halide in r²SCAN is typically 25 to 35% too narrow, by our tests.", "With spin–orbit coupling a gap in r²SCAN is usually too narrow, so it needn't be nearer the real one than the gap without."], "values": {"formation_energy_eV_per_atom": -2.934, "energy_above_hull_meV_per_atom": 25, "cohesive_energy_eV_per_atom": 3.82, "band_gap_eV": 3.99, "gap_is_direct": false, "least_direct_gap_eV": 4.4, "density_g_per_cm3": 5.44, "volume_Å3_per_atom": 20.41, "magnetic_order": "none", "formation_energy_with_spin_orbit_eV_per_atom": -2.928, "band_gap_with_spin_orbit_eV": 3.87, "least_direct_gap_with_spin_orbit_eV": 4.27, "dimensions_of_bonding": 3, "is_polar": false, "nearest_neighbours_Å": {"Hg–F": 2.3, "Sr–F": 2.37, "Cs–F": 3.3}, "neighbours": {"Cs": "12 F at 3.30 Å [CsF₁₂ cuboctahedron]", "Sr": "6 F at 2.37 Å [SrF₆ octahedron]", "Hg": "6 F at 2.30 Å [HgF₆ octahedron]", "F": "1 Hg at 2.30 Å, 1 Sr at 2.37 Å and 4 Cs at 3.30 Å"}, "lowest_mixture_of_other_formulas": [{"formula": "Cs2HgF4", "space_group": "I4/mmm", "share_of_atoms": 0.7, "formation_energy_eV_per_atom": -2.41, "structure_is_from": "the Materials Project"}, {"formula": "SrF2", "space_group": "Fm-3m", "share_of_atoms": 0.3, "formation_energy_eV_per_atom": -4.24, "structure_is_from": "the Materials Project"}], "energy_above_that_mixture_meV_per_atom": 25}, "structure": {"cell": {"a": 9.346}, "sites": [["Cs", "8c", 0.25, 0.25, 0.25], ["Sr", "4a", 0, 0, 0], ["Hg", "4b", 0.5, 0.5, 0.5], ["F", "24e", 0.2539, 0, 0]], "relaxed_in": "r²SCAN", "before_relaxation": {"source": "a calculated one from the Alexandria database", "space_group": "Fm-3m", "cell": {"a": 9.493}, "sites": [["Cs", "8c", 0.25, 0.25, 0.25], ["Sr", "4a", 0, 0, 0], ["Hg", "4b", 0.5, 0.5, 0.5], ["F", "24e", 0.2529, 0, 0]]}}, "notes_on_the_results": {"notes": ["Through its 6 F, Sr shares corners with 6 Hg. Through its 6 F, Hg shares corners with 6 Sr. That count leaves out Cs.", "No moments survive from a start with parallel spins.", "The band gap is indirect, from L to Γ. The least direct gap lies at a point near k = (0.19, 0, 0). Here k is in the reciprocal axes of the conventional cell."]}, "run_times": {"relaxation_and_ground_state": ["The learned potential PET-MAD, first guess at the structure, which DFT may not use (10 atoms): 11 s on 4 vCPUs (AMD EPYC).", "r²SCAN single point, 3 runs (10 atoms): from 9 s (3×3×3 k-mesh) to 13 s (6×6×6 k-mesh) on 4 vCPUs (Intel Xeon), summing to 32 s.", "r²SCAN relaxation (10 atoms, 4×4×4 k-mesh, 4 steps): 14 s on 4 vCPUs (Intel Xeon).", "r²SCAN single point with band energies, 3 runs (10 atoms, 4×4×4 k-mesh): from 12 s (bands at 22 k-points) to 16 s (bands at 32 k-points) on 4 vCPUs (Intel Xeon), summing to 42 s.", "r²SCAN+SOC single point with band energies (10 atoms, 3×3×3 k-mesh, bands at 10 k-points): 23 s on 4 vCPUs (Intel Xeon).", "r²SCAN+SOC single point with band energies (10 atoms, 3×3×3 k-mesh, with a search for the band edges over many further k-points): 9 s on 16 vCPUs (Intel Xeon).", "Together these used 11 vCPU-minutes."]}}